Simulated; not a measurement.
{"formula": "Fe(SO4)(OH)", "space_group": "C2/c", "property": "electric field gradients and quadrupole couplings", "method": {"name": "r²SCAN+U (U = 2.5 eV on Fe)", "program": "dft", "known_error": "In our tests on 74 crystals, none a known magnet or with a U, 83 quadrupole couplings lay typically 10% from the measured ones, but small ones can be far off, and in four salts with nearly degenerate d orbitals Fe's Mössbauer splittings were mostly 1.6 to 3 times too large."}, "notes": ["The gradients are for atoms at rest. Vzz is the tensor's principal value of largest size. A coupling is the size of eQVzz/h, for the isotope's tabulated quadrupole moment Q (Stone, IAEA, INDC(NDS)-0833, 2021). A site's number counts its element's sites in the structure's order.", "The gradients are those of the magnetic state, whose order, uneven filling of the orbitals or slight distortion can give a site a gradient or an asymmetry that the structure's symmetry forbids. Where it makes a site's atoms differ, the largest is given. An NQR line leaves out the hyperfine field of that order, which would split it.", "Our tests had no ²H. Where water or a CH₃, NH₃ or NH₄ group turns, a measured coupling is an average, and can be far smaller.", "The remaining notes are on the crystal's structure and ground state.", "In our tests on oxides, the gap in r²SCAN with a U missed measured ones by 0.5 eV on average, and was about as often too wide as too narrow.", "r²SCAN+U can choose the wrong magnetic order, or give one to a crystal that really has none."], "caution": "Some of these results are doubtful; see the notes after them.", "structure": {"cell": {"a": 7.431, "b": 7.178, "c": 7.372, "beta": 119.78}, "sites": [["Fe", "4a", 0, 0, 0], ["H", "4e", 0, 0.2289, 0.25], ["S", "4e", 0, 0.6166, 0.25], ["O", "4e", 0, 0.0938, 0.25], ["O", "8f", 0.0026, 0.2657, 0.9159], ["O", "8f", 0.1818, 0.4929, 0.3398]], "relaxed_in": "r²SCAN+U (U = 2.5 eV on Fe)", "starting_structure": "a calculated one from the Open Quantum Materials Database"}, "values": {"sites": {"Fe": {"Vzz_1e21_V_per_m2": -7.62, "asymmetry": 0.18}, "H": {"Vzz_1e21_V_per_m2": 4.05, "asymmetry": 0.1, "isotope": "2H", "quadrupole_coupling_size_MHz": 0.28, "highest_NQR_line_MHz": 0.217}, "S": {"Vzz_1e21_V_per_m2": 1.0, "asymmetry": 0.98, "isotope": "33S", "quadrupole_coupling_size_MHz": 1.67, "highest_NQR_line_MHz": 0.961}, "O1": {"Vzz_1e21_V_per_m2": -10.8, "asymmetry": 0.87, "Vzz_axis": "at 90° to the line to its nearest atom, an H", "isotope": "17O", "quadrupole_coupling_size_MHz": 6.7, "highest_NQR_line_MHz": 1.81}, "O2": {"Vzz_1e21_V_per_m2": 14.4, "asymmetry": 0.09, "Vzz_axis": "towards a neighbouring S", "isotope": "17O", "quadrupole_coupling_size_MHz": 8.89, "highest_NQR_line_MHz": 2.66}, "O3": {"Vzz_1e21_V_per_m2": 14.4, "asymmetry": 0.19, "Vzz_axis": "towards a neighbouring S", "isotope": "17O", "quadrupole_coupling_size_MHz": 8.89, "highest_NQR_line_MHz": 2.65}}}, "ground_state": {"method": "r²SCAN+U", "program": "dft", "energy_above_hull_meV_per_atom": 0, "magnetic_order": "antiferromagnetic"}, "notes_on_the_results": {"notes": ["By Löwdin's projections, O1's p orbital along the axis of Vzz holds 1.88 electrons, and the two across it 1.64 each on average; O2's p orbital along the axis of Vzz holds 1.47 electrons, and the two across it 1.80 each on average; O3's p orbital along the axis of Vzz holds 1.46 electrons, and the two across it 1.79 each on average. These counts move charge from anions to cations, so they compare only between sites with like neighbours, and to about 0.03 electron. In our tests such counts followed large changes of a gradient, but not always those of about 10%.", "Where the asymmetry is near 1, Vzz's sign and axis say little."]}, "run_times": {"this_property": ["r²SCAN+U single point with electric field gradients (32 atoms, 120 k-points, spin-polarised): 24 s on 16 vCPUs (AMD EPYC).", "r²SCAN+U single point (32 atoms, 120 k-points, spin-polarised): 28 s on 16 vCPUs (AMD EPYC).", "Together these used 14 vCPU-minutes."]}}